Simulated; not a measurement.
{"formula": "AgNbF6", "space_group": "P-31c", "property": "band gap", "method": {"name": "HSE06, without phonons or spin–orbit coupling, but for the values that name the coupling", "program": "dft", "known_error": "In our tests on ten ionic halides to which it gave 4 to 6 eV, HSE06 was 1.1 to 2.6 eV narrower than the measured band gap."}, "notes": ["HSE06's band edges were sought on its k-mesh, at points where the ground state's bands lie at or near their edges, and where its own levels pointed to a narrower gap. So a place that symmetry doesn't fix is usually taken from those bands, and is only rough.", "The change that spin–orbit coupling makes to the gap is from HSE06 made self-consistent with it.", "Coordinates of k are in the reciprocal axes of the conventional cell."], "structure": {"cell": {"a": 5.286, "c": 10.73}, "sites": [["Ag", "2c", "1/3", "2/3", 0.25], ["Nb", "2b", 0, 0, 0], ["F", "12i", 0.004, 0.295, 0.1037]], "relaxed_in": "r²SCAN", "starting_structure": "a calculated one from the Alexandria database"}, "values": {"band_gap_eV": 4.47, "gap_type": "indirect, but nearly direct", "valence_top_at": "near k = (0.66, −0.31, 0.28)", "conduction_bottom_at": "M", "least_direct_gap_eV": 4.48, "least_direct_gap_at": "M", "band_gap_with_spin_orbit_eV": 4.37, "gap_type_with_spin_orbit": "direct", "valence_top_with_spin_orbit_at": "M", "least_direct_gap_with_spin_orbit_eV": 4.37}, "ground_state": {"method": "r²SCAN", "program": "dft", "energy_above_hull_meV_per_atom": 6, "band_gap_eV": 3.02, "magnetic_order": "none"}, "notes_on_the_results": {"notes": ["The remaining notes are on the crystal's structure and ground state.", "The crystal lies 6 meV per atom above another structure of this formula, one from the Materials Project in space group P4_2/mcm."]}, "run_times": {"this_property": ["HSE06 single point with band energies (16 atoms, 32 k-points, bands at 2 k-points): 29 s on 16 vCPUs (AMD EPYC).", "r²SCAN+SOC single point with band energies (16 atoms, 32 k-points, with a search for the band edges over many further k-points): 14 s on 16 vCPUs (AMD EPYC).", "HSE06+SOC single point with band energies (16 atoms, 32 k-points, bands at 1 k-point): 1.7 min on 32 vCPUs (AMD EPYC).", "Together these used 65 vCPU-minutes."]}}